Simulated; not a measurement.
{"formula": "Mg(BF4)2", "space_group": "C2/m", "property": "Seebeck coefficient against doping and temperature", "of": {"carriers": "electrons"}, "method": {"name": "Boltzmann equation at a constant relaxation time, on r²SCAN's bands with spin–orbit coupling and without rVV10", "program": "The DFT code and BoltzTraP2 26.3.1", "known_error": "In our only tests with gaps over 1 eV in r²SCAN, on three oxides and TiCoSb, whose gaps reach 2.2 eV, it fell short of all 14 measured coefficients, typically by a third."}, "notes": ["BoltzTraP2 interpolated the bands from 167 k-points that symmetry leaves distinct, and misses further points near the edges by about 1 meV.", "Each mass is that of one parabolic band with as many electrons and the same conductivity or Seebeck coefficient.", "The values without an axis are for grains of all orientations side by side. In so low a symmetry the axes are the conductivity's principal ones, which are found anew at each doping and temperature.", "While one sign of carrier conducts, the coefficient depends on how the relaxation time changes with energy, and not on its length. The second set of values has scattering in proportion to the density of states, which in doped crystals missed measurements by more, nearly always falling short, and sometimes had the wrong sign.", "The highest power factor is sought among the dopings of 10¹⁷ to 10²¹ per cm³ that give the coefficient the carriers' own sign, and leave the Fermi level within 0.5 eV of the gap.", "Doping only moves the Fermi level in the static crystal's bands, which is crude at 10²¹ per cm³. Phonon drag and polarons are left out, and whether the crystal can be so doped or so heated isn't calculated.", "The remaining notes are on the crystal's structure and ground state.", "The gap of a halide in r²SCAN+rVV10 is typically 25 to 35% too narrow, by our tests."], "caution": "Some of these results are doubtful; see the notes after them.", "structure": {"cell": {"a": 8.75, "b": 5.094, "c": 5.433, "beta": 89.83}, "sites": [["Mg", "2a", 0, 0, 0], ["B", "4i", 0.3407, 0, 0.2979], ["F", "4i", 0.2017, 0, 0.1639], ["F", "4i", 0.3171, 0, 0.543], ["F", "8j", 0.0748, 0.2758, 0.777]], "relaxed_in": "r²SCAN+rVV10", "starting_structure": "a calculated one, made by putting other elements into a structure from the Materials Project or the Crystallography Open Database and relaxing it with the learned potential PET-OMat"}, "values": {"net_doping_per_cm3": [1e+18, 1e+19, 1e+20, 1e+21], "seebeck_coefficient_microvolt_per_K": {"300 K": [-434, -241, -84, null], "600 K": [-524, -327, -147, null], "900 K": [-577, -380, -191, null]}, "seebeck_coefficient_with_scattering_by_density_of_states_microvolt_per_K": {"300 K": [-385, -197, -58, null], "600 K": [-477, -282, -110, null], "900 K": [-529, -333, -150, null]}, "seebeck_coefficient_by_axis_microvolt_per_K": {"best conducting": {"300 K": [-434, -241, -84, null], "600 K": [-524, -327, -147, null], "900 K": [-577, -380, -191, null]}, "second": {"300 K": [-434, -241, -84, null], "600 K": [-524, -327, -147, null], "900 K": [-577, -380, -191, null]}, "third": {"300 K": [-434, -241, -84, null], "600 K": [-524, -327, -147, null], "900 K": [-577, -379, -191, null]}}, "conductivity_over_relaxation_time_1e18_per_ohm_m_s": {"300 K": [0.044, 0.44, 4.3, null], "600 K": [0.044, 0.44, 4.3, null], "900 K": [0.043, 0.43, 4.2, null]}, "conductivity_over_relaxation_time_by_axis_1e18_per_ohm_m_s": {"best conducting": {"300 K": [0.045, 0.45, 4.4, null], "600 K": [0.044, 0.44, 4.4, null], "900 K": [0.044, 0.44, 4.3, null]}, "second": {"300 K": [0.045, 0.45, 4.4, null], "600 K": [0.044, 0.44, 4.4, null], "900 K": [0.044, 0.44, 4.3, null]}, "third": {"300 K": [0.043, 0.43, 4.2, null], "600 K": [0.042, 0.42, 4.1, null], "900 K": [0.041, 0.41, 4.1, null]}}, "fermi_level_above_the_conduction_band_bottom_eV": {"300 K": [-0.06, 0.0, 0.12, null], "600 K": [-0.19, -0.06, 0.1, null], "900 K": [-0.33, -0.14, 0.07, null]}, "conductivity_mass_in_electron_masses": {"300 K": [0.64, 0.64, 0.65, null], "600 K": [0.65, 0.65, 0.66, null], "900 K": [0.66, 0.66, 0.66, null]}, "seebeck_mass_in_electron_masses": {"300 K": [0.63, 0.63, 0.63, null], "600 K": [0.63, 0.63, 0.64, null], "900 K": [0.64, 0.64, 0.64, null]}, "highest_power_factor_over_relaxation_time_1e10_W_per_m_K2_s": {"300 K": 3.3, "600 K": 9.3, "900 K": 17}, "doping_at_that_power_factor_per_cm3": {"300 K": 4e+19, "600 K": 1e+20, "900 K": 2e+20}, "seebeck_coefficient_at_that_power_factor_microvolt_per_K": {"300 K": -130, "600 K": -131, "900 K": -132}, "gap_of_these_bands_eV": 9.34}, "ground_state": {"method": "r²SCAN+rVV10", "program": "dft", "energy_above_hull_meV_per_atom": 0, "magnetic_order": "none"}, "notes_on_the_results": {"notes": ["The bands have a gap of 9.34 eV, against a gap of 9.34 eV without spin–orbit coupling. Without spin–orbit coupling the ground state has a narrower gap, of 9.23 eV, but these bands' own was kept.", "Within 0.3 eV of their bottom, the conduction bands have minima at Γ (one valley).", "A null Seebeck coefficient at one doping is where the Fermi level would lie over 0.5 eV beyond the gap, which wasn't calculated."]}, "run_times": {"this_property": ["r²SCAN single point, 2 runs (11 atoms): 6 s (72 k-points) and 13 s (300 k-points) on 4 vCPUs (AMD EPYC).", "r²SCAN single point with band energies, 2 runs (11 atoms, 72 k-points): 7 s (bands at 36 k-points) and 13 s (bands at 141 k-points) on 4 vCPUs (AMD EPYC).", "r²SCAN+SOC single point with band energies, 3 runs (11 atoms, 72 k-points): from 7 s (bands at 35 k-points) to 12 s (bands at 86 k-points) on 16 vCPUs (AMD EPYC), summing to 29 s.", "BoltzTraP2, band interpolation and Boltzmann transport (11 atoms, 9 bands, 167 irreducible k-points): 9 s on 4 vCPUs (AMD EPYC).", "BoltzTraP2, band interpolation and search for valleys (11 atoms, 9 bands, 167 irreducible k-points): 4 s on 4 vCPUs (AMD EPYC).", "Together these used 11 vCPU-minutes."]}}